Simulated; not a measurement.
{"formula": "EuInGe2O7", "space_group": "C2", "property": "relaxed structure and formation energy", "method": {"name": "r²SCAN", "program": "dft", "known_error": "On oxides and halides in our tests, it missed measured formation enthalpies by 0.07 eV per atom and volumes by 1% on average. Its competing phases and elements may have used any of our builds. Put on one zero, their energies agreed within 0.13 meV per atom in nine of ten, but about one magnetic run in fifty ended in another state."}, "notes": ["A learned potential took the relaxation's first steps, and DFT finished it. No distortion of lower symmetry was looked for, except any that an order of spins or orbitals brings, so the crystal may be unstable against one.", "The hull is built from a list of measured and predicted phases of these elements, in the same method. Most of those were relaxed by a learned potential and then loosely by DFT, which in a few left the potential's cell as it was.", "A label such as O1 counts that element's sites, in the structure's order.", "Our list of phases has no other structure of this formula, so none was compared.", "r²SCAN puts Eu's filled 4f levels too high, which narrows the gap of a compound of divalent Eu or closes it, and its volume can be 5% too small. It also binds trivalent Eu too weakly, by about 0.6 eV for each Eu atom beyond its usual error, in our test against measurement.", "Beside the open 4f shell of trivalent Ce, Eu or Yb, the gap in r²SCAN usually opens at the 4f levels, and was 4 to 8 times too narrow in our tests on five oxides.", "r²SCAN can choose the wrong magnetic order, or give one to a crystal that really has none."], "caution": "Some of these results are doubtful; see the notes after them.", "structure": {"cell": {"a": 6.975, "b": 9.017, "c": 4.871, "beta": 101.04}, "sites": [["Eu", "2a", 0, 0, 0], ["In", "2a", 0, 0.6079, 0], ["Ge", "4c", 0.2241, 0.2913, 0.4143], ["O", "2b", 0, 0.2329, 0.5], ["O", "4c", 0.1083, 0.7996, 0.2713], ["O", "4c", 0.2149, 0.4552, 0.2208], ["O", "4c", 0.2385, 0.6375, 0.7894]], "relaxed_in": "r²SCAN", "before_relaxation": {"source": "a calculated one from the Alexandria database", "space_group": "C2", "cell": {"a": 7.056, "b": 9.139, "c": 4.947, "beta": 101.02}, "sites": [["Eu", "2a", 0, 0, 0], ["In", "2a", 0, 0.6083, 0], ["Ge", "4c", 0.2228, 0.2921, 0.4124], ["O", "2b", 0, 0.2321, 0.5], ["O", "4c", 0.1089, 0.8006, 0.2736], ["O", "4c", 0.2134, 0.4556, 0.2208], ["O", "4c", 0.238, 0.638, 0.7888]]}}, "values": {"formation_energy_eV_per_atom": -2.16, "energy_above_hull_meV_per_atom": 19, "cohesive_energy_eV_per_atom": 5.09, "band_gap_eV": 0.6, "gap_is_direct": false, "least_direct_gap_eV": 0.62, "density_g_per_cm3": 5.79, "volume_Å3_per_atom": 13.67, "magnetic_order": "ferromagnetic", "kind_of_order_is_decided_in_this_method": false, "net_moment_μB_per_formula_unit": 6.0, "dimensions_of_bonding": 3, "is_polar": true, "nearest_neighbours_Å": {"Ge–O": 1.74, "In–O": 2.13, "Eu–O": 2.28}, "neighbours": {"Eu": "8 O (4 at 2.28, 2 at 2.47 and 2 at 3.22 Å)", "In": "6 O (2 at 2.13, 2 at 2.16 and 2 at 2.22 Å)", "Ge": "4 O (1 at 1.74, 2 at 1.75 and 1 at 1.77 Å) [GeO₄ tetrahedron, angles 98 to 116°]", "O1": "2 Ge at 1.77 Å (145° apart) and 2 Eu at 3.22 Å", "O2, O3 and O4": "1 Ge at 1.74 to 1.75 Å, 1 In at 2.13 to 2.22 Å and 1 Eu at 2.28 to 2.47 Å"}, "shortest_distances_of_other_pairs_Å": {"Ge–Ge": 3.39, "In–Ge": 3.46, "Eu–Ge": 3.49, "Eu–In": 3.54}, "lowest_mixture_of_other_formulas": [{"formula": "Eu2Ge2O7", "space_group": "Fd-3m", "share_of_atoms": 0.5, "formation_energy_eV_per_atom": -2.515, "structure_is_by_analogy": true}, {"formula": "In2Ge2O7", "space_group": "Fd-3m", "share_of_atoms": 0.5, "formation_energy_eV_per_atom": -1.841, "structure_is_from": "the Materials Project"}], "energy_above_that_mixture_meV_per_atom": 19}, "notes_on_the_results": {"notes": ["The lowest orders that were compared lie within 1 meV per magnetic atom of each other, so in this method the crystal would order only below about 10 K, if at all, unless other pairs of spins couple more strongly.", "Through its 8 O, Eu shares edges with 3 In and 2 Ge, and corners with 2 Eu and 6 Ge. Through its 6 O, In shares edges with 3 Eu, and corners with 6 Ge. Through its 4 O, Ge shares an edge with 1 Eu, and corners with 3 Eu, 3 In and 1 Ge (Ge–O–Ge 145°).", "The formation energy is relative to distorted bcc Eu (antiferromagnetic in r²SCAN), tetragonal In, diamond Ge and O₂ molecules.", "The In₂Ge₂O₇ in the mixture lies 4 meV per atom below a measured form, which is in space group C2/m (COD 8100988).", "Its Eu has a moment of about 6 μB, which marks it as trivalent, or nearly so. The real trivalent ion has no moment in its ground state, since its orbital moment, which is left out here, cancels its spin. r²SCAN also puts its one empty majority-spin 4f level at or just above the Fermi level, which closes any real gap or makes it far too narrow.", "The magnetic order is undecided, since the lowest states are too close to rank with confidence.", "The gap depends on the order: in r²SCAN and on the same k-points, another state, with opposed spins and no net moment, has a gap that is 0.10 eV wider.", "The band gap is indirect, from Γ to the zone-boundary point k = (0, 0, 0.5). Both edges of the gap belong to the majority spin. The least direct gap within one spin lies at the zone-boundary point k = (0, 0, 0.5). Here k is in the reciprocal axes of the conventional cell."]}, "run_times": {"relaxation_and_ground_state": ["The learned potential PET-OMat, first guess at the structure, which DFT may not use (11 atoms): 8 s on 4 vCPUs (AMD EPYC).", "r²SCAN single point, 6 runs (11 atoms, spin-polarised): from 30 s (60 k-points) to 58 s (144 k-points, light settings) on 4 vCPUs (Intel Xeon), summing to 5.2 min.", "r²SCAN single point, 7 runs (spin-polarised): from 12 s (22 atoms, 72 k-points, light settings) to 40 s (22 atoms, 144 k-points) on 16 vCPUs (Intel Xeon), summing to 2.5 min.", "r²SCAN relaxation (11 atoms, 144 k-points, spin-polarised, 5 steps): 20 s on 16 vCPUs (Intel Xeon).", "r²SCAN single point with band energies, 2 runs (11 atoms, 288 k-points, spin-polarised): 33 s (bands at 21 k-points) and 46 s (bands at 223 k-points) on 16 vCPUs (Intel Xeon).", "Together these used 87 vCPU-minutes."]}}